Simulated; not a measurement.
{"formula": "ErMn6Sn6", "space_group": "P6/mmm", "property": "Mössbauer parameters", "of": {"nucleus": "119Sn"}, "method": {"name": "r²SCAN", "program": "our DFT code", "known_error": "In our tests its isomer shifts missed 27 measured ones by 0.12 mm/s on average, and its splittings were typically a quarter off, and too large for tin(II)."}, "notes": ["The parameters are for atoms at rest. Velocities are for the γ ray of 23.87 keV. The splitting has the sign of eQVzz, for the excited level's tabulated quadrupole moment Q of −132 mb (Stone, IAEA, INDC(NDS)-0833, 2021). A site's number counts its element's sites in the structure's order.", "The hyperfine field rests on the calculated magnetic order, leaves out its orbital and dipolar parts, and isn't given as a value. At Sb in Pd₂MnSb it was 15% too large (Phys. Rev. C 13, OSTI 7362589).", "The isomer shift is against CaSnO₃ or SnO₂, from the density at the nucleus by a straight line that is fitted to the measured shifts of 27 sites. How well it ranks similar crystals hasn't been tested. Any hyperfine field from the 4f moments of Er is left out.", "Spin–orbit coupling is left out, which can move the gradients at and beside Sn. In our tests it moved some heavy elements' by next to nothing, and Bi's in Bi₂Se₃ by over half.", "The gradients are those of the magnetic state, whose order, uneven filling of the orbitals or slight distortion can give a site a gradient or an asymmetry that the structure's symmetry forbids.", "The remaining notes are on the crystal's structure and ground state.", "Er is calculated as trivalent, with its 4f electrons held in the core, so their moment and levels are left out. Its PAW file is pslibrary's, regenerated with an added f projector that was set by agreement with VASP.", "The ground state's values with spin–orbit coupling are our DFT code's without it, plus the changes that VASP finds in r²SCAN, since our DFT code can't add it with our PAW files that hold 4f electrons in the core.", "r²SCAN can give a metal moments that are too large, or that the real one lacks, and can choose the wrong order.", "r²SCAN's large moments on Mn made several metals' volumes over 5% too large in our tests."], "caution": "The crystal's structure or ground state is in some doubt; see the notes after the results.", "structure": {"cell": {"a": 5.632, "c": 9.073}, "sites": [["Er", "1a", 0, 0, 0], ["Mn", "6i", 0.5, 0, 0.2468], ["Sn", "2c", "1/3", "2/3", 0], ["Sn", "2d", "1/3", "2/3", 0.5], ["Sn", "2e", 0, 0, 0.3376]], "relaxed_in": "r²SCAN", "starting_structure": "a calculated one from the Materials Project"}, "values": {"sites": {"Sn1": {"isomer_shift_mm_per_s": 1.72, "quadrupole_splitting_mm_per_s": 1.0, "Vzz_1e21_V_per_m2": -12.1, "asymmetry": 0.04, "Vzz_axis": "along c", "contact_hyperfine_field_T": null}, "Sn2": {"isomer_shift_mm_per_s": 2.04, "quadrupole_splitting_mm_per_s": 1.62, "Vzz_1e21_V_per_m2": -19.5, "asymmetry": 0.11, "Vzz_axis": "along c", "contact_hyperfine_field_T": null}, "Sn3": {"isomer_shift_mm_per_s": 1.93, "quadrupole_splitting_mm_per_s": 0.24, "Vzz_1e21_V_per_m2": -2.7, "asymmetry": 0.62, "Vzz_axis": "along its bonds to Er and Sn", "contact_hyperfine_field_T": null}}, "mean_isomer_shift_mm_per_s": 1.9}, "ground_state": {"method": "r²SCAN", "program": "our DFT code", "energy_above_hull_meV_per_atom": 1, "magnetic_order_without_4f_moments": "antiferromagnetic"}, "notes_on_the_results": {"notes": ["At Sn1 the calculation gives a contact hyperfine field of size 2.5 T.", "At Sn2 the calculation gives a contact hyperfine field of size 11.4 T.", "At Sn3 the calculation gives a contact hyperfine field of size 14.3 T.", "By Löwdin's projections, Sn1's valence shell holds 1.43 s and 3.25 p electrons, of which the p orbital along the axis of Vzz holds 1.21 electrons, and the two across it 1.02 each on average; Sn2's valence shell holds 1.56 s and 2.92 p electrons, of which the p orbital along the axis of Vzz holds 1.18 electrons, and the two across it 0.87 each on average; Sn3's valence shell holds 1.50 s and 3.04 p electrons, of which the p orbital along the axis of Vzz holds 0.98 electrons, and the two across it 1.03 each on average. These counts move charge from anions to cations, so they compare only between sites with like neighbours, and to about 0.03 electron. In our tests such counts followed large changes of a gradient, but not always those of about 10%. In a few test crystals an s electron was worth about +3.6 mm/s of shift, and a p electron −0.4.", "The remaining notes are on the crystal's structure and ground state.", "In its magnetic order, a distortion strains the crystal by up to 0.5% and shifts atoms by up to 0.03 Å, which is averaged out in the structure that is given."]}, "run_times": {"this_property": ["Our DFT code, r²SCAN single point with electric field gradients, 2 runs (26 atoms, spin-polarised): 2.2 min (120 k-points) and 2.5 min (243 k-points) on 16 vCPUs (AMD EPYC).", "Our DFT code, r²SCAN single point (26 atoms, 300 k-points, spin-polarised): 8.4 min on 16 vCPUs (AMD EPYC).", "Together these used 3.5 vCPU-hours."]}}